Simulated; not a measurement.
{"formula": "Sc2Zn3Ga4", "space_group": "Cmce", "property": "orbital make-up of the electronic states", "method": {"name": "r²SCAN, with Löwdin's projections of the states", "program": "our DFT code", "known_error": "In our tests on 61 crystals, our DFT code and VASP agreed within 0.05 eV on a centre and 1 point on a share nine times in ten, but another choice of orbitals often changes a share by 10 to 60% of itself, and typically moves a centre by 0.1 eV, or by 0.3 for an early metal's d and 0.7 for a metal's p."}, "notes": ["Our DFT code projects the states on free atoms' orbitals, made orthogonal by Löwdin's method, and our own script averages over energy, so counts and shares are approximate.", "A shell's centre is the mean energy of the middle 80% of its filled states, over all its element's atoms, and its marks are the means around their 10% and 90% points. Its count includes its share of the bonds, so a formally empty shell has one too.", "In our tests against measurement (in arXiv:1505.05245 and arXiv:2007.11150), r²SCAN put the d states of Zn and Cd 1.6 to 3.2 eV too high.", "Energies are from the Fermi level, and states are counted down to −17 eV. A shell may have gaps between its marks, so its centre is a mean and needn't be a level. Weight in a distant band can pull a mark far out, and the centre too.", "Densities of states are of both spins, and are converged to about 5%, except beside narrow peaks and in dips. Those at the Fermi level are averaged over about 0.1 eV, so beside a steep edge they take in its tail.", "The rest of the states lies in shells that aren't named, such as most elements' outer s, or in no orbital, as between the atoms. Most metals' empty p shells aren't projected on, so their neighbours' counts and shares take in part of that weight.", "The d shell of Sc is wide enough to take in part of the neighbours' states, so its weight in the filled states and at the Fermi level can be too high."], "structure": {"cell": {"a": 5.525, "b": 14.787, "c": 7.368}, "sites": [["Sc", "8f", 0, 0.1017, 0.3968], ["Zn", "4a", 0, 0, 0], ["Zn", "8e", 0.25, 0.263, 0.25], ["Ga", "8e", 0.25, 0.4362, 0.25], ["Ga", "8f", 0, 0.1709, 0.0191]], "relaxed_in": "r²SCAN", "starting_structure": "a calculated one from the Alexandria database"}, "values": {"filled_shells": {"Sc 3d": {"electrons_per_atom": 2.0, "centre_eV": -1.68, "lower_mark_eV": -5.8, "upper_mark_eV": -0.2}, "Zn 3d": {"electrons_per_atom": 9.9, "centre_eV": -7.91, "lower_mark_eV": -8.3, "upper_mark_eV": -7.5}, "Ga 4s": {"electrons_per_atom": 1.3, "centre_eV": -6.73, "lower_mark_eV": -10.2, "upper_mark_eV": -2.3}, "Ga 4p": {"electrons_per_atom": 2.8, "centre_eV": -3.49, "lower_mark_eV": -8.3, "upper_mark_eV": -0.8}}, "states_at_the_fermi_level_per_eV_per_atom": 0.35, "mean_states_per_eV_per_atom_in_ranges_from_the_fermi_level": {"−1.5 to 0 eV": 0.43, "−0.3 to 0 eV": 0.41, "0 to 0.3 eV": 0.37, "0 to 1.5 eV": 0.37}, "shares_at_the_fermi_level_percent": {"Sc 3d": 49, "Ga 4p": 33, "Ga 4s": 6, "Zn 3d": 1, "the rest": 11}, "states_at_the_fermi_level_per_eV_per_atom_of_its_element": {"Sc 3d": 0.77, "Zn 3d": 0.015, "Ga 4s": 0.046, "Ga 4p": 0.26}}, "ground_state": {"method": "r²SCAN", "program": "our DFT code", "energy_above_hull_meV_per_atom": 72, "magnetic_order": "none"}, "notes_on_the_results": {"notes": ["Within 1.5 eV of the Fermi level the density of states, per eV and atom and averaged over about 0.1 eV, is highest (0.64) at the upper end of that range. Within 1.5 eV of the Fermi level it is lowest (0.24) at +0.60 eV."]}, "run_times": {"this_property": ["Our DFT code, r²SCAN single point with density of states (18 atoms, 245 k-points, 1,521-point k-mesh for the density of states): 66 s on 16 vCPUs (Intel Xeon)."]}}